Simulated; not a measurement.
{"formula": "Ir2Al9", "space_group": "P2_1/c", "property": "optical response and colour of a metal", "method": {"name": "r²SCAN", "program": "dft", "known_error": "In our tests on 21 metals, its reflectance near 633 nm missed the measured one by 4 percentage points in the median, but by 19 to 28 in copper, TiN and AuAl₂, and in an earlier test by 38 in VN."}, "notes": ["The spectrum is that of independent particles, without local fields or spin–orbit coupling. The free electrons' damping isn't calculated, but taken as 0.1 eV. The transitions between bands are smeared by 0.1 eV, and their lifetimes, which would smooth peaks and dips, are left out.", "A reflectance is a flat surface's at normal incidence, and the colour is that of its mirror reflection in daylight. They and ε are means over polarisations. The film is free-standing and has that mean ε, and the sunlight is AM1.5G. The sphere is far smaller than the wavelength, and a value for a range is a mean over photon energy. The dip is the lowest clear local minimum from 390 to 750 nm, and its place is only rough.", "The lowest plasmon is taken as the first energy at which ε₁ rises through zero with an ε₂ under 2, or under 5 if that zero is sharp. The strongest peak of energy loss can lie far higher. Over 8 eV ε₁ often grazes zero, so the plasmon can be many eV wide, and another zero could have counted. Its energy hasn't been tested against measurement."], "values": {"unscreened_plasma_energy_of_free_electrons_eV": 3.13, "least_unscreened_plasma_energy_over_polarisations_eV": 2.43, "polarisation_of_plasmon_and_onset": "in the direction in which the crystal conducts best", "lowest_plasmon_eV": 18.66, "interband_onset_eV": null, "reflectance_percent": {"450 nm": 57, "550 nm": 54, "633 nm": 55, "650 nm": 56}, "permittivity_at_633_nm": {"ε1": 5.4, "ε2": 26}, "dip_in_reflectance": {"wavelength_nm": 560, "reflectance_percent": 54}, "interband_ε2": {"0.5 eV": 45, "0.75 eV": 34, "1 eV": 31, "1.25 eV": 34, "1.5 eV": 31, "2 eV": 25, "3 eV": 23, "5 eV": 9.6}, "colour_CIELAB": {"L*": 79, "a*": 1, "b*": -3, "C*": 3}, "sunlight_absorbed_by_an_opaque_piece_percent": 43, "daylight_through_a_10_nm_film_percent": 17, "width_of_hyperbolic_range_eV": 0.0, "absorption_of_a_small_sphere_in_water_um2_per_um3": {"400 to 700 nm": 9.7, "700 to 1350 nm": 3.7}, "mean_interband_ε2_from_800_to_2500_nm": 34}, "structure": {"cell": {"a": 6.356, "b": 6.434, "c": 8.709, "beta": 95.09}, "sites": [["Ir", "4e", 0.2637, 0.1232, 0.8313], ["Al", "2a", 0, 0, 0], ["Al", "4e", 0.0983, 0.7138, 0.2257], ["Al", "4e", 0.2144, 0.1044, 0.5393], ["Al", "4e", 0.3878, 0.6933, 0.4983], ["Al", "4e", 0.4024, 0.0199, 0.2719]], "relaxed_in": "r²SCAN", "starting_structure": "a measured one from the Crystallography Open Database"}, "ground_state": {"method": "r²SCAN", "program": "dft", "energy_above_hull_meV_per_atom": 0, "magnetic_order": "none"}, "notes_on_the_results": {"notes": ["The free electrons' plasma energy is 3.13 eV (3.8 nearly perpendicular to the bc plane, 3.0 at 6° from c and 2.4 along b). The plasmon is given for light polarised in the direction in which the crystal conducts best. That polarisation's ε₁ first rises through zero at 0.92 eV, but with an ε₂ of 29 that is too damped to count as a plasmon. The lowest zero that is sharp, or has little loss, is the plasmon at 18.66 eV.", "For light polarised in the direction in which the crystal conducts best, the ε₂ of the transitions between bands is already over 1 at 0.3 eV, the lowest energy that is looked at, so no onset is given. A clear window, in which it stays under 1 just above the plasmon, is looked for only where the plasmon lies under 5 eV.", "At 633 nm, depending on the polarisation, the reflectance runs from 53 to 58%, a contrast of 5 points.", "The absorption of a small sphere of it in water has no strong, clear peak between 0.5 and 5 eV, but rises to 56 μm² per μm³ by 5 eV. The sphere's plasmon needs ε₁ near −3.5 and a small ε₂.", "From 2.36 eV to 3.02 eV, ε₁ is negative for one polarisation and positive for another, and that is the widest of several such stretches. But to count as hyperbolic it has to be larger in size than ε₂ in both, and no such range is 0.05 eV wide. Within that stretch it comes nearest at 2.72 eV, where ε is −4.7 + 26i nearly perpendicular to the ab plane and 4.9 + 27i along b."]}, "run_times": {"this_property": ["r²SCAN single point with independent-particle optics (22 atoms, 168 k-points, 126 empty bands): 15 min on 16 vCPUs (Intel Xeon)."]}}